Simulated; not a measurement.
{"formula": "Ca12Al14O33", "space_group": "I-4", "property": "the electronic and static permittivities, Born charges and optical vibrations at Γ", "method": {"name": "the dielectric response, starting from the crystal as relaxed in r²SCAN+D3", "program": "our DFT code", "run_in": "r²SCAN+D3", "as_run": ["Our DFT code calculated the response to a field and the vibrations at Γ by perturbation theory in r²SCAN+D3, for the relaxed crystal."], "by_quantity": ["birefringence: r²SCAN+D3, of the electrons alone, at long wavelengths; in size", "refractive index: r²SCAN+D3, of the electrons alone, at long wavelengths"], "in_general": "Perturbation theory gives the electronic permittivity and, except in most magnets, the Born charges. Where it can't take the ground state's functional, another stands in. Harmonic vibrations give the ions' part. Against measurements, r²SCAN's electronic permittivity was typically 5% off (HSE06's 2%), at worst 31% high or 66% low, and the top frequency 3%. Across 120 crystals, r²SCAN's static permittivity was typically 4% off below 20, and 21% above. Our DFT code gives the electrons' response and force constants. A repeat uses VASP. Our own scripts take slopes where runs give only forces or Berry phases, impose symmetry and sum rules, find the modes, and apply Gonze and Lee's formulas.", "caveats": ["The real crystal has an extra oxide ion in a sixth of its cages, at random. This is an ordered model of it."]}, "notes": ["Our DFT code calculated the response to a field and the vibrations at Γ by perturbation theory in r²SCAN+D3, for the relaxed crystal."], "caution": "Some of these results are doubtful; see the notes after them.", "structure": {"cell": {"a": 11.964, "c": 11.867}, "sites": [["Ca", "4e", 0, 0, 0.3208], ["Ca", "4f", 0, 0.5, 0.5148], ["Ca", "8g", 0.111, 0.2469, 0.1224], ["Ca", "8g", 0.1354, 0.7546, 0.6232], ["Al", "2a", 0, 0, 0], ["Al", "2c", 0, 0.5, 0.25], ["Al", "8g", 0.0163, 0.769, 0.8566], ["Al", "8g", 0.0182, 0.7304, 0.3923], ["Al", "8g", 0.126, 0.2504, 0.6257], ["O", "2b", 0, 0, 0.5], ["O", "8g", 0.0356, 0.1914, 0.7233], ["O", "8g", 0.0375, 0.3082, 0.5248], ["O", "8g", 0.0585, 0.5971, 0.341], ["O", "8g", 0.0596, 0.893, 0.921], ["O", "8g", 0.0678, 0.3184, 0.9364], ["O", "8g", 0.069, 0.1936, 0.3064], ["O", "8g", 0.1471, 0.7111, 0.8154], ["O", "8g", 0.1536, 0.7795, 0.4277]], "relaxed_in": "r²SCAN+D3", "starting_structure": "a calculated one from the Alexandria database"}, "values": {"electronic_permittivity": 2.69, "static_permittivity": null, "refractive_index": 1.639, "birefringence": 0.006, "lowest_optical_vibration_at_Γ_in_cm⁻¹": 29, "highest_vibration_at_Γ_without_the_longitudinal_shift_in_cm⁻¹": 942, "highest_vibration_at_Γ_with_the_longitudinal_shift_in_cm⁻¹": 943}, "notes_on_the_results": {"notes": ["Electronic permittivity ε∞, with the ions held: 2.68 in the plane of a and b and 2.70 along c, with a mean of 2.69. Well below the gap and above the vibrations, the mean gives a refractive index of 1.639, and the birefringence is 0.006, with the higher index for a field along c.", "Born charges in e, as means over directions, with their range over an element's sites: Ca +2.17 to +2.27, Al +2.42 to +2.55, O −2.15 to −1.82.", "The static permittivity is too unsure to count as a result. A polar vibration, at 29 cm⁻¹, is too near zero to tell whether the crystal would distort, since for such a vibration a real frequency under 30 cm⁻¹ can't be told from an imaginary one. As calculated, the static permittivity would be 25.4 in the plane of a and b and 6.77 along c, with a mean of 19.2. The polar vibrations' mean frequency, weighted by what each adds and taken over inverse squares, is only roughly 35 cm⁻¹.", "Optical vibrations at Γ, without the longitudinal shift, run from 29 to 942 cm⁻¹, and number 174. The lowest one's kinetic energy is 74% O and 20% Ca, and the highest one's 74% O and 26% Al. With the field that a long polar wave brings, the highest frequency in any direction is 943 cm⁻¹."], "on_the_method": {"caveats": ["The static permittivity is too unsure to count as a result. A polar vibration, at 29 cm⁻¹, is too near zero to tell whether the crystal would distort, since for such a vibration a real frequency under 30 cm⁻¹ can't be told from an imaginary one."]}}, "run_times": {"this_calculation": ["Our DFT code, r²SCAN+D3 DFPT Γ-point phonons, permittivity and Born charges with their ground state (59 atoms, 3×3×3 k-mesh, further k-points of its own for the field's response): 13 min on 16 vCPUs (Intel Xeon)."]}}